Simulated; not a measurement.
{"formula": "GeO2", "space_group": "P3_121", "property": "Seebeck coefficient against doping and temperature", "of": {"carriers": "electrons"}, "method": {"name": "Boltzmann equation at a constant relaxation time, on r²SCAN's bands with spin–orbit coupling", "program": "The DFT code and BoltzTraP2 26.3.1", "known_error": "In our only tests with gaps over 1 eV in r²SCAN, on three oxides and TiCoSb, whose gaps reach 2.2 eV, it fell short of all 14 measured coefficients, typically by a third."}, "notes": ["BoltzTraP2 interpolated the bands from 94 k-points that symmetry leaves distinct, and misses further points near the edges by about 2 meV.", "Each mass is that of one parabolic band with as many electrons and the same conductivity or Seebeck coefficient.", "The values without an axis are for grains of all orientations side by side.", "While one sign of carrier conducts, the coefficient depends on how the relaxation time changes with energy, and not on its length. The second set of values has scattering in proportion to the density of states, which in doped crystals missed measurements by more, nearly always falling short, and sometimes had the wrong sign.", "The highest power factor is sought among the dopings of 10¹⁷ to 10²¹ per cm³ that give the coefficient the carriers' own sign, and leave the Fermi level within 0.5 eV of the gap.", "Doping only moves the Fermi level in the static crystal's bands, which is crude at 10²¹ per cm³. Phonon drag and polarons are left out, and whether the crystal can be so doped or so heated isn't calculated.", "The remaining notes are on the crystal's structure and ground state.", "A real form can lie above another if it is made at high pressure or temperature. DFT can also misrank two forms, as r²SCAN puts rutile above anatase, and hcp Co above bcc.", "The gap in r²SCAN is typically 20 to 30% too narrow, by our tests."], "caution": "Some of these results are doubtful; see the notes after them.", "values": {"net_doping_per_cm3": [1e+18, 1e+19, 1e+20, 1e+21], "seebeck_coefficient_microvolt_per_K": {"300 K": [-381, -192, -58, null], "600 K": [-471, -277, -109, null], "900 K": [-525, -328, -148, null]}, "seebeck_coefficient_with_scattering_by_density_of_states_microvolt_per_K": {"300 K": [-331, -150, -36, null], "600 K": [-422, -230, -73, null], "900 K": [-474, -279, -106, null]}, "seebeck_coefficient_by_axis_microvolt_per_K": {"a": {"300 K": [-381, -192, -58, null], "600 K": [-471, -276, -108, null], "900 K": [-525, -328, -148, null]}, "c": {"300 K": [-381, -192, -59, null], "600 K": [-472, -277, -109, null], "900 K": [-525, -329, -149, null]}}, "conductivity_over_relaxation_time_1e18_per_ohm_m_s": {"300 K": [0.066, 0.66, 6.2, null], "600 K": [0.064, 0.64, 6.1, null], "900 K": [0.062, 0.62, 6.0, null]}, "conductivity_over_relaxation_time_by_axis_1e18_per_ohm_m_s": {"a": {"300 K": [0.064, 0.64, 6.0, null], "600 K": [0.062, 0.62, 5.9, null], "900 K": [0.06, 0.6, 5.8, null]}, "c": {"300 K": [0.071, 0.71, 6.7, null], "600 K": [0.069, 0.69, 6.6, null], "900 K": [0.067, 0.67, 6.5, null]}}, "fermi_level_above_the_conduction_band_bottom_eV": {"300 K": [-0.05, 0.02, 0.18, null], "600 K": [-0.15, -0.03, 0.17, null], "900 K": [-0.28, -0.09, 0.14, null]}, "conductivity_mass_in_electron_masses": {"300 K": [0.42, 0.43, 0.45, null], "600 K": [0.44, 0.44, 0.46, null], "900 K": [0.45, 0.45, 0.47, null]}, "seebeck_mass_in_electron_masses": {"300 K": [0.42, 0.42, 0.43, null], "600 K": [0.42, 0.42, 0.43, null], "900 K": [0.43, 0.43, 0.43, null]}, "highest_power_factor_over_relaxation_time_1e10_W_per_m_K2_s": {"300 K": 2.7, "600 K": 7.4, "900 K": 13}, "doping_at_that_power_factor_per_cm3": {"300 K": 2e+19, "600 K": 7e+19, "900 K": 1e+20}, "seebeck_coefficient_at_that_power_factor_microvolt_per_K": {"300 K": -130, "600 K": -135, "900 K": -136}, "gap_of_these_bands_eV": 4.22}, "structure": {"cell": {"a": 4.988, "c": 5.675}, "sites": [["Ge", "3a", 0.451, 0, "1/3"], ["O", "6c", 0.093, 0.6968, 0.4232]], "relaxed_in": "r²SCAN", "starting_structure": "a measured one from the Crystallography Open Database"}, "ground_state": {"method": "r²SCAN", "program": "dft", "energy_above_hull_meV_per_atom": 58, "magnetic_order": "none"}, "notes_on_the_results": {"notes": ["The bands have a gap of 4.22 eV, against a gap of 4.22 eV without spin–orbit coupling.", "Within 0.3 eV of their bottom, the conduction bands have minima at Γ (one valley).", "A null Seebeck coefficient at one doping is where the Fermi level would lie over 0.5 eV beyond the gap, which wasn't calculated.", "The remaining notes are on the crystal's structure and ground state.", "The crystal lies 58 meV per atom above another structure of this formula, one from the Materials Project in space group P4_2/mnm."]}, "run_times": {"this_property": ["r²SCAN+SOC single point with band energies, 2 runs (9 atoms, 100 k-points): 23 s (bands at 55 k-points) and 23 s (bands at 75 k-points) on 16 vCPUs (AMD EPYC).", "r²SCAN+SOC single point with band energies (9 atoms, 100 k-points, bands at 4 k-points): 28 s on 4 vCPUs (AMD EPYC).", "BoltzTraP2, band interpolation and Boltzmann transport (9 atoms, 18 bands, 94 irreducible k-points): 17 s on 4 vCPUs (AMD EPYC).", "BoltzTraP2, band interpolation and search for valleys (9 atoms, 18 bands, 94 irreducible k-points): 6 s on 4 vCPUs (AMD EPYC).", "Together these used 16 vCPU-minutes."]}}